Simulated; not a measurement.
{"formula": "LiGa(CO3)2", "space_group": "R-3", "property": "orbital make-up of the electronic states", "method": {"name": "r²SCAN, with Löwdin's projections of the states", "program": "our DFT code", "known_error": "In our tests on 61 crystals, our DFT code and VASP agreed within 0.05 eV on a centre and 1 point on a share nine times in ten, but another choice of orbitals often changes a share by 10 to 60% of itself, and typically moves a centre by 0.1 eV, or by 0.3 for an early metal's d and 0.7 for a metal's p."}, "notes": ["Our DFT code projects the states on free atoms' orbitals, made orthogonal by Löwdin's method, and our own script averages over energy, so counts and shares are approximate.", "A shell's centre is the mean energy of the middle 80% of its filled states, over all its element's atoms, and its marks are the means around their 10% and 90% points. Its count includes its share of the bonds, so a formally empty shell has one too.", "What a shell has below the lowest energy that is counted, as in the 2s bands of N, O and F, is left out, so its count can be short.", "Energies are from the valence-band top, and states are counted down to −12 eV, or −17 for Ga 4s. A shell may have gaps between its marks, so its centre is a mean and needn't be a level. Weight in a distant band can pull a mark far out, and the centre too.", "The shares of the highest filled and the lowest empty state are means over any states that are degenerate with them. Those within 0.3 eV can differ, since a flatter band nearby can outweigh that state.", "The rest of the states lies in shells that aren't named, such as most elements' outer s, or in no orbital, as between the atoms. Most metals' empty p shells aren't projected on, so their neighbours' counts and shares take in part of that weight.", "The remaining notes are on the crystal's structure and ground state.", "The gap in r²SCAN is typically 20 to 30% too narrow, by our tests."], "structure": {"cell": {"a": 4.577, "c": 14.829}, "sites": [["Li", "3a", 0, 0, 0], ["Ga", "3b", 0, 0, 0.5], ["C", "6c", 0, 0, 0.2435], ["O", "18f", 0.0166, 0.2884, 0.2445]], "relaxed_in": "r²SCAN", "starting_structure": "a calculated one, made by putting other elements into a structure from the Materials Project or the Crystallography Open Database and relaxing it with the learned potential PET-OMat"}, "values": {"filled_shells": {"Ga 4s": {"electrons_per_atom": 0.5, "centre_eV": -7.51, "lower_mark_eV": -9.7, "upper_mark_eV": -2.5}, "Ga 4p": {"electrons_per_atom": 0.9, "centre_eV": -5.91, "lower_mark_eV": -8.6, "upper_mark_eV": -2.0}, "C 2p": {"electrons_per_atom": 1.4, "centre_eV": -6.01, "lower_mark_eV": -7.3, "upper_mark_eV": -4.1}, "O 2p": {"electrons_per_atom": 4.8, "centre_eV": -3.17, "lower_mark_eV": -7.5, "upper_mark_eV": -0.6}}, "shares_within_0.3_eV_of_the_valence_band_top_percent": {"O 2p": 97, "the rest": 2}, "shares_within_0.3_eV_of_the_conduction_band_bottom_percent": {"C 2p": 37, "Ga 4s": 29, "O 2p": 22, "Ga 4p": 1, "the rest": 12}, "shares_of_the_highest_filled_state_percent": {"O 2p": 98, "the rest": 1}, "shares_of_the_lowest_empty_state_percent": {"C 2p": 36, "Ga 4s": 31, "O 2p": 20, "the rest": 12}}, "ground_state": {"method": "r²SCAN", "program": "our DFT code", "energy_above_hull_meV_per_atom": 0, "magnetic_order": "none"}, "run_times": {"this_property": ["Our DFT code, r²SCAN single point with density of states (10 atoms, 7×7×7 k-mesh, 15×15×15 k-mesh for the density of states): 9 s on 16 vCPUs (AMD EPYC)."]}}